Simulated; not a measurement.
{"property": "capture of carriers at a defect's level", "host": "wurtzite AlN", "formula": "AlN", "space_group": "P6_3mc", "defect": "C on a site of N next to Y on a site of Al", "symbol": "C_N–Y_Al", "level": "(0/-1)", "series": ["Capture at the levels of C_N–Y_Al in wurtzite AlN", "Capture at the (0/-1) level of C_N in wurtzite AlN, alone and with a neighbouring defect", "Capture at the (0/-1) level of Y_Al in wurtzite AlN, alone and with a neighbouring defect"], "method": "Every value is calculated by DFT, and not measured, in our plane-wave PAW DFT code. Each is under its method's name: the screened hybrid HSE06; DD-r²SCAN, which is r²SCAN with a share of 1/ε∞ = 0.236 of unscreened exact exchange; the middle-range hybrid HISS; or plain r²SCAN, whose gap is too narrow. The cell has 160 sites, on r²SCAN's lattice, with one mean-value k-point and smooth cutoffs centred on 480 eV (HSE06 and HISS) and 510 eV (DD-r²SCAN and r²SCAN). Each charge's start came from a search of many sites, shapes and spins in r²SCAN and HSE06, on an earlier build. HSE06 relaxed those starts. To find two states that a downhill path joins, one charge's structure is then given the other charge and relaxed. Each method relaxed both states at those spins, and followed each along the line through the minima, with closed shells kept unpolarised. Lower electronic states were searched for at both minima's structures, and not at the other points. The points take a looser SCF tolerance than the default, which moved a test's energy by under 0.2 meV. Where the carrier leaves its orbital on the defect, the difference of the two curves is extended as a straight line. Levels have Kumagai and Oba's correction (Phys. Rev. B 89, 195205), and count from that method's own band edges. The ions beyond the cell are added, as a second vibration that a point charge displaces, to the relaxation energies, Huang–Rhys factors, light, barriers and cross-sections. Cross-sections follow Alkauskas, Yan and Van de Walle (Phys. Rev. B 90, 075202), on each method's anharmonic curves. All take HSE06's electron–phonon coupling with the bands within 26 meV of the edge, uncorrected for the cell's charge, and a point charge's Sommerfeld factor at HSE06's harmonic mean mass. That analysis is by our own code. There is no spin–orbit coupling, dispersion term, vibrational entropy or narrowing of the gap by vibrations.", "lab_check": {"result": "This kind missed most of the marks that were set before it was compared with measurements. Only its levels passed. The figures are HSE06's, mostly for Si, Ge and GaN, and no gate oxide or silicon nitride was checked.", "levels": "Passed in HSE06 and DD-r²SCAN, and missed in the other two. 55 of 57 were found, and missed by 0.13 eV on average (10% of the gap), and by up to 0.67. DD-r²SCAN's missed by 0.13, HISS's by 0.18 and r²SCAN's by 0.28. Differences within a host missed by 0.14 eV, which is 90% of their mean size, though those over 0.2 eV had the right sign in 93% of pairs. The only three in oxides (Ga₂O₃ and ZnO) were all about 0.4 eV too shallow (34 to 71% of their depth). HSE06's gaps of GaN and AlN are 8% too narrow, and the other hybrids' 5 to 16% too wide. Oxides' gaps may be further off.", "relaxation_energies": "Missed. 20 were too large by 0.17 eV on average (53% of the measured mean), as an offset and not a factor, and the other hybrids' were larger still. In GaN about 0.07 eV of that comes from how the measured ones are defined. Changes within a host were good to 28%, and those over 0.1 eV had the right sign in 96% of pairs. Ten phonon energies were 37% too low, largely as they leave out the ions beyond the cell.", "light": "Missed. All 16 energies were too low, by 0.45 eV on average (17%; DD-r²SCAN's missed by 12% and HISS's by 11%) and by up to 1.3 in ZnO, though changes over 0.2 eV within a host all had the right sign. Ten widths in GaN were within 11% on average, but their order was unreliable.", "cross_sections": "Missed badly. 30 of 44 got a value. The 16 that release under three times their relaxation energy were off by a median factor of 10, and by up to 10⁵. The other 14 were off by a median factor of about 6,000, and by up to 10¹⁰ or more, nearly all too low, as were all 7 at attractive centres.", "barriers": "Missed. The cross-sections' own had a value for only 11, which missed by 0.02 eV on average, or as much as their size. Of the 16 classical barriers on the curves, 8 were under 0.1 eV, and the rest were 0.12 to 2.3 eV. So a high barrier or a small cross-section here doesn't show that the real capture is slow."}, "known_error": "A random sample, of 69 levels of 25 defects, was repeated in HSE06 in a cell about twice as large, at one k-point. In gaps over 2 eV the levels moved by 0.3% of the gap on average, the relaxation energies by 1.5% of their mean and the barriers by 5% of theirs. In narrower gaps those were 1.3%, 7% and 27%, the last mostly in a few cases. Cross-sections typically moved under twofold, but at worst by over 10⁵ (in Ge). By the later, fuller set of those repeats, about one in nine distances between the minima, and one in seven Huang–Rhys factors, moved by 10% or more. Searching 26 crossings in all coordinates changed their barriers by about 20% of their mean, and lowered 5 by over 0.1 eV. In a small cell, VASP's HSE06 repeated 172 sums of the two relaxation energies to 0.3% of their mean in the wider gaps, and to 0.5% in the narrower. In one more it ended in another electronic state, and was 55% higher. A barrier that rests on an extended curve is rough. Searching 61 defects again, with three times the random moves, found a lower state at 7 of their 183 stable charges (4%).", "definitions": "Q is the mass-weighted distance along the straight line from the higher charge's minimum (x = 0) to the lower's (x = 1). A charge's relaxation energy is its energy at the other's structure above its own minimum. Its phonon energy is from the cell's curvature along Q about that minimum, and its Huang–Rhys factor counts the phonons in its relaxation. A barrier on the curves is the least classical energy at which the two states meet, with the carrier at its band's edge. Tunnelling or a crossing off the line can make a real activation energy far lower, and a repulsive centre's field adds to it. Marcus's is (released − λ)²/4λ, for the mean relaxation energy λ, where the two are within twofold. A capture is inverted if it releases more than the final charge's relaxation energy. Light's energies are vertical ones, between the level and that band's edge. They're given where they lie in the gap and both charges keep the carrier on the defect, and don't show that it glows. A width is at half height, for a Gaussian. It takes one vibration along the line for all those in the cell, and so is narrower than they would give wherever soft and stiff ones both take part. A cross-section is for direct capture by many phonons alone, into one final structure, and is the coefficient over √(3kT/m), with the density-of-states mass. It leaves out capture through excited or hydrogen-like states, other vibrations, Auger capture and light, so a real one can be far larger. The carrier is taken to be in its band, though many oxides trap holes by themselves. A host's atom between the sites, with an empty site beside it, has sometimes just swung aside by about 1 Å, with its bonds whole. A small v is a vacancy.", "notes_with_values_in_HSE06_unless_they_name_another_method": ["Some of these results are doubtful; see the notes after them."], "band_gap_eV": {"HSE06": 5.59, "DD-r²SCAN": 6.65, "HISS": 6.62, "r²SCAN": 4.91}, "level_above_valence_band_eV": {"HSE06": 2.47, "DD-r²SCAN": 3.07, "HISS": 3.02, "r²SCAN": 1.99}, "distance_between_the_minima_u½Å": {"HSE06": 1.22, "DD-r²SCAN": 1.21, "HISS": 1.18, "r²SCAN": 1.22}, "longest_move_of_an_atom_Å": {"HSE06": 0.14, "DD-r²SCAN": 0.15, "HISS": 0.14, "r²SCAN": 0.15}, "part_of_each_relaxation_energy_from_ions_beyond_the_cell_eV": 0.2, "states": [{"charge": 0, "net_spin_μB": 1, "structure_in_HSE06": "One C lies 0.31 Å from a 4-fold site of N, with 3 Al at 1.94 Å and 1 Y at 2.22 Å. Those two atoms are 2.22 Å apart.", "relaxation_energy_eV": {"HSE06": 0.75, "DD-r²SCAN": 0.79, "HISS": 0.8, "r²SCAN": 0.73}, "phonon_energy_meV": {"HSE06": 55, "DD-r²SCAN": 58, "HISS": 60, "r²SCAN": 55}, "Huang_Rhys_factor": {"HSE06": 12.0, "DD-r²SCAN": 12.0, "HISS": 12.0, "r²SCAN": 11.0}}, {"charge": -1, "net_spin_μB": 0, "structure_in_HSE06": "One C lies on a 4-fold site of N, with 3 Al at 1.88 Å and 1 Y at 2.21 Å. One Y lies on a 4-fold site of Al, with 4 N at 2.17 to 2.95 Å and 1 C at 2.21 Å. Those two atoms are 2.21 Å apart.", "relaxation_energy_eV": {"HSE06": 0.74, "DD-r²SCAN": 0.77, "HISS": 0.79, "r²SCAN": 0.73}, "phonon_energy_meV": {"HSE06": 56, "DD-r²SCAN": 58, "HISS": 60, "r²SCAN": 55}, "Huang_Rhys_factor": {"HSE06": 11.0, "DD-r²SCAN": 12.0, "HISS": 12.0, "r²SCAN": 11.0}}], "electron_capture": {"reaction": "C_N–Y_Al(0) + e⁻ → C_N–Y_Al(-1)", "centre": "neutral", "energy_released_eV": {"HSE06": 3.13, "DD-r²SCAN": 3.58, "HISS": 3.6, "r²SCAN": 2.91}, "barrier_on_the_curves_eV": {"DD-r²SCAN": "over 2.5", "HISS": "over 2.5"}, "Marcus's_barrier_eV": {"HSE06": 1.89, "DD-r²SCAN": "over 2.5", "HISS": 2.47, "r²SCAN": 1.64}, "emitted_light_eV": {"HSE06": 2.38, "DD-r²SCAN": 2.81, "HISS": 2.82, "r²SCAN": 2.19}, "its_width_at_0_K_eV": {"HSE06": 0.54, "DD-r²SCAN": 0.55, "HISS": 0.56, "r²SCAN": 0.53}, "absorbed_light_that_frees_the_carrier_eV": {"HSE06": 3.88, "DD-r²SCAN": 4.37, "HISS": 4.41, "r²SCAN": 3.64}, "doubts_on_the_cross_section": "In HSE06 the capture releases over three times its relaxation energy, where one vibration gives far too little, and other routes usually take over.", "direct_multiphonon_cross_section_at_300_K_cm²": {"HSE06": "under 1e-24", "DD-r²SCAN": "under 1e-24", "HISS": "under 1e-24", "r²SCAN": "under 1e-24"}, "in_HSE06": {"coupling_eV_per_u½Å": 0.0064, "coupling_taken_at": "C_N–Y_Al(-1)", "Sommerfeld_factor_at_300_K": 1.0}}, "hole_capture": {"reaction": "C_N–Y_Al(-1) + h⁺ → C_N–Y_Al(0)", "centre": "attractive", "energy_released_eV": {"HSE06": 2.47, "DD-r²SCAN": 3.07, "HISS": 3.02, "r²SCAN": 1.99}, "barrier_rests_on_an_extended_curve_in": "HSE06 and r²SCAN", "Marcus's_barrier_eV": {"HSE06": 0.99, "DD-r²SCAN": 1.67, "HISS": 1.55, "r²SCAN": 0.55}, "emitted_light_eV": {"HSE06": 1.72, "DD-r²SCAN": 2.28, "HISS": 2.21, "r²SCAN": 1.26}, "its_width_at_0_K_eV": {"HSE06": 0.54, "DD-r²SCAN": 0.56, "HISS": 0.57, "r²SCAN": 0.53}, "absorbed_light_that_frees_the_carrier_eV": {"HSE06": 3.21, "DD-r²SCAN": 3.84, "HISS": 3.8, "r²SCAN": 2.72}, "doubts_on_the_cross_section": "In HSE06 the capture releases over three times its relaxation energy, where one vibration gives far too little, and other routes usually take over. An attractive centre often captures much faster through its hydrogen-like states.", "direct_multiphonon_cross_section_at_300_K_cm²": {"HSE06": 1.2e-20, "DD-r²SCAN": 4.3e-24, "HISS": 2.1e-23, "r²SCAN": 4.1e-18}, "its_range_among_the_hybrids_in_decades": 3.4, "in_HSE06": {"coupling_eV_per_u½Å": 0.021, "coupling_taken_at": "C_N–Y_Al(0)", "Sommerfeld_factor_at_300_K": 16.0, "coefficient_at_300_K_cm³_per_s": 1.1e-13, "cross_section_cm²": {"150 K": 9e-21, "450 K": 3.3e-20}, "its_activation_energy_near_300_K_eV": 0.04}}, "agreement_between_methods": {"the_level_lies": {"in the gap's lower half": "HSE06, DD-r²SCAN, HISS and r²SCAN"}, "the_lower_barrier_on_the_curves_is": {"the hole's": "HSE06, DD-r²SCAN, HISS and r²SCAN"}, "the_electron's_capture_is": {"inverted": "HSE06, DD-r²SCAN, HISS and r²SCAN"}, "the_hole's_capture_is": {"inverted": "HSE06, DD-r²SCAN, HISS and r²SCAN"}, "range_of_λ_among_the_hybrids_as_percent_of_its_mean": 6}, "atoms_in_HSE06": {"orbital_that_takes_the_carrier": "By Löwdin's projections at x = 0.5 and one k-point, which can make like atoms differ, it has 59% on C1 (mostly p) and 14% on Y1 (mostly d), and 2% on the half of the atoms that is furthest from the defect.", "bonds_and_near_distances_that_change_most_Å_from_0_to_-1": ["Al4–N9 1.917 → 2.018", "Al3–C1 1.942 → 1.885", "Al2–C1 1.941 → 1.884", "Al1–C1 1.941 → 1.884", "N7–Y1 2.982 → 2.952", "N8–Al3 1.886 → 1.916"], "columns": "atom | place at x = 0, in Å from the defect's middle | move to x = 1, in Å | moments at x = 0 and 1, in μB | Bader charges likewise", "nearest_atoms": ["C1 | 0.00 0.00 1.11 | 0.00 0.00 -0.04 | 0.54 0.00 | -2.31 -2.89", "Y1 | 0.00 0.00 -1.11 | 0.00 0.00 -0.04 | 0.15 0.00 | 1.95 1.93", "Al1 | 1.65 0.96 1.44 | -0.06 -0.03 0.00 | 0.04 0.00 | 2.46 2.45", "Al2 | -1.65 0.96 1.44 | 0.06 -0.03 0.00 | 0.04 0.00 | 2.46 2.45", "Al3 | 0.00 -1.91 1.44 | 0.00 0.07 0.00 | 0.04 0.00 | 2.46 2.45", "N1 | -1.77 1.03 -1.77 | -0.02 0.01 -0.01 | 0.00 0.00 | -2.35 -2.36", "N3 | 0.00 -2.06 -1.77 | 0.00 -0.03 -0.01 | 0.00 0.00 | -2.35 -2.37", "Al4 | 0.00 0.00 3.84 | 0.00 0.00 -0.14 | 0.02 0.00 | 2.49 2.49", "N5 | 0.00 -1.83 3.33 | 0.00 -0.04 0.02 | 0.04 0.00 | -2.46 -2.50", "N7 | 0.00 0.00 -4.09 | 0.00 0.00 -0.01 | 0.01 0.00 | -2.47 -2.48", "N8 | 1.57 -2.73 0.79 | 0.00 0.00 0.01 | 0.00 0.00 | -2.49 -2.49", "N9 | 0.00 0.00 5.76 | 0.00 0.00 -0.04 | 0.00 0.00 | -2.48 -2.47"]}, "curves_in_HSE06": {"columns": "x | Q in u½Å | the cell's energy in eV above its own minimum, of C_N–Y_Al(0) | of C_N–Y_Al(-1). Brackets mark a point that the curve leaves out, as one charge's electrons are changing their state there or before it, and a dash one that wasn't obtained.", "points": ["-2.18 | -2.65 | 2.604 | 5.265", "-1.60 | -1.95 | 1.402 | 3.551", "-0.51 | -0.62 | 0.140 | 1.215", "0.00 | 0.00 | 0.000 | 0.543", "0.25 | 0.31 | 0.034 | 0.307", "0.50 | 0.61 | 0.137 | 0.138", "0.75 | 0.92 | 0.310 | 0.035", "1.00 | 1.22 | 0.551 | 0.000", "1.50 | 1.83 | 1.248 | 0.144", "2.02 | 2.47 | 2.267 | 0.607", "2.54 | 3.10 | (3.550) | 1.408", "3.08 | 3.76 | – | 2.610"]}, "host_crystal": {"primitive_cell_Å": ["3.1071 0.0000 0.0000", "-1.5536 2.6908 0.0000", "0.0000 0.0000 4.9789"], "supercell_matrix": [[-4, 0, 0], [1, -2, 2], [2, 5, 0]], "nearest_image_Å": 12.4, "means_over_directions_in_r²SCAN": {"optical_permittivity": 4.24, "static_permittivity": 8.23, "mean_longitudinal_optical_phonon_meV": 113}, "masses_of_one_band_and_valley_in_HSE06": {"electron": {"density_of_states": 0.3, "harmonic_mean": 0.3}, "hole": {"density_of_states": 1.6, "harmonic_mean": 0.64}}}, "notes_on_the_results": {"notes_with_values_in_HSE06_unless_they_name_another_method": ["In the search for starts this pair at -1 lay above its separated parts at every Fermi level, so there it isn't bound, and would last only while they can't move."]}, "run_times": ["HSE06 relaxation and search for lower electronic states in our DFT code, 3 runs (160 atoms): 16 to 21 s each on one H100.", "HSE06 in our DFT code: both charges' relaxations, the points of both curves, and the searches for lower electronic states (160 atoms): 131 s on one H100.", "HSE06 relaxation of the perfect supercell, and band edges in the primitive cell, in our DFT code (160 atoms): 16 s on one H200.", "HSE06 electron–phonon couplings with the band edges in our DFT code (160 atoms): 84 s on one H100.", "DD-r²SCAN in our DFT code: both charges' relaxations, the points of both curves, and the searches for lower electronic states (160 atoms): 144 s on one H100.", "DD-r²SCAN relaxation of the perfect supercell, and band edges in the primitive cell, in our DFT code (160 atoms): 17 s on one H200.", "HISS in our DFT code: both charges' relaxations, the points of both curves, and the searches for lower electronic states (160 atoms): 162 s on one H100.", "HISS relaxation of the perfect supercell, and band edges in the primitive cell, in our DFT code (160 atoms): 34 s on one H200.", "r²SCAN in our DFT code: both charges' relaxations, the points of both curves, and the searches for lower electronic states (160 atoms): 409 s on 32 vCPUs (Intel Xeon 6975P-C).", "r²SCAN relaxation of the perfect supercell, and band edges in the primitive cell, in our DFT code (160 atoms): 12 s on one H200."]}